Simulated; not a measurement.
{"formula": "Ba2YSe3", "space_group": "C2/m", "property": "electric field gradients and quadrupole couplings", "method": {"name": "r²SCAN+rVV10", "program": "dft", "known_error": "In our tests on 74 crystals, 83 quadrupole couplings of various elements lay typically 10% from the measured ones, and within 25% four times in five, though small ones can be far off."}, "notes": ["The gradients are for atoms at rest. Vzz is the tensor's principal value of largest size. A coupling is the size of eQVzz/h, for the isotope's tabulated quadrupole moment Q (Stone, IAEA, INDC(NDS)-0833, 2021). A site's number counts its element's sites in the structure's order."], "caution": "Some of these results are doubtful; see the notes after them.", "values": {"sites": {"Ba1": {"Vzz_1e21_V_per_m2": -9.47, "asymmetry": 0.17, "Vzz_axis": "at 13° to its shortest bond (to Se)", "isotope": "137Ba", "quadrupole_coupling_size_MHz": 54.1, "highest_NQR_line_MHz": 27.2}, "Ba2": {"Vzz_1e21_V_per_m2": 5.27, "asymmetry": 0.2, "Vzz_axis": "at 62° to its shortest bond (to Se)", "isotope": "137Ba", "quadrupole_coupling_size_MHz": 30.1, "highest_NQR_line_MHz": 15.1}, "Ba3": {"Vzz_1e21_V_per_m2": -5.65, "asymmetry": 0.62, "Vzz_axis": "at 43° to its shortest bond (to Se)", "isotope": "137Ba", "quadrupole_coupling_size_MHz": 32.2, "highest_NQR_line_MHz": 17.1}, "Y": {"Vzz_1e21_V_per_m2": 0.78, "asymmetry": 0.49}, "Se1": {"Vzz_1e21_V_per_m2": -5.31, "asymmetry": 0.3}, "Se2": {"Vzz_1e21_V_per_m2": -5.32, "asymmetry": 0.19}}}, "structure": {"cell": {"a": 7.63, "b": 13.204, "c": 7.781, "beta": 109.17}, "sites": [["Ba", "2a", 0, 0, 0], ["Ba", "2d", 0, 0.5, 0.5], ["Ba", "4g", 0, 0.3402, 0], ["Y", "4h", 0, 0.1678, 0.5], ["Se", "4i", 0.2155, 0, 0.7176], ["Se", "8j", 0.2463, 0.1786, 0.2759]], "relaxed_in": "r²SCAN+rVV10", "starting_structure": "a guess, made by putting other elements into a known structure and scaling its cell"}, "ground_state": {"method": "r²SCAN+rVV10", "program": "dft", "energy_above_hull_meV_per_atom": 34, "magnetic_order": "none"}, "notes_on_the_results": {"notes": ["At Y, Se1 and Se2, a coarser mesh of k-points may change the gradient by up to a quarter, or by 0.04 × 10²¹ V/m² where it is small."]}, "run_times": {"this_property": ["r²SCAN+rVV10 single point with electric field gradients, 2 runs (12 atoms): 19 s (256 k-points) and 35 s (525 k-points) on 16 vCPUs (AMD EPYC)."]}}